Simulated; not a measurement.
{"what": "Decomposition of MoOI3 in the gas", "formula": "MoOI3", "about": "The first step by which one uncharged molecule falls into two, in the gas, which competes with atomic layer deposition. Routes of several steps, chains of radicals, reactions between molecules and those on surfaces weren't searched, and any of them can be far faster. The molecule is a precursor, a co-reactant or a possible by-product of a cycle that deposits a conductor, and may never have been made. Formulas show which atoms are joined, and no multiple bonds.", "method": {"program": "The DFT code, in Gaussian basis sets, with all electrons and scalar relativity (X2C), but for the values that are marked as in plane waves.", "search": "The learned potential OrbMol-v2 searched each species' shapes, conformers and spins. It also ranked the breaking of every bond outside a ring, and the usual eliminations, in which an atom or group moves through a ring of up to six to another that then leaves. It sought the saddles of up to six with low products. DFT followed the loss of each ligand from a metal, and what the potential found likeliest of the rest. Retro-ene steps, those that break two bonds of a ring, and most within one alkyl group weren't searched.", "structures": "The lowest few forms of each low spin, and the saddles, were relaxed in PBE0-D3(BJ), which also gave the harmonic vibrations. That used x2c-TZVPPall on C and H, and the energies' basis on other atoms.", "energies": "Single points on those structures, each with a search for lower electronic states, in x2c-TZVPPall (quadruple zeta from K on) with added diffuse functions, and with no counterpoise correction. Open shells are unrestricted, and so is a singlet where that lowers it. Each species has the spin that is lowest in ωB97M-V, which is the main method, and a saddle has the molecule's. ωB97M(2) is a double hybrid, which can fail badly for a partly filled d shell.", "CCSD(T)": "On restricted Hartree–Fock orbitals, in x2c-TZVPPall, plus MP2's change on going to x2c-QZVPPall with added diffuse functions. Hf to Hg instead have cc-pwCVTZ-PP and cc-pwCVQZ-PP, with core potentials. The valence is correlated, with any shells just under it. It isn't extrapolated to a complete basis.", "plane_waves": "Four functionals that are used on metals' surfaces are shown for comparison, and enter no rate. They are PAW single points on the same structures and spins, with 10 Å or more between periodic images, and cutoffs centred on 510 or 570 eV. RPBE has no dispersion, and optB88-vdW is close kin to rev-vdW-DF2, so their agreement shows little.", "thermal_terms": "An ideal gas of rigid rotors with unscaled harmonic vibrations, in one conformer. The entropy of modes under about 100 cm⁻¹ is damped by Grimme's formula. All the methods share these terms, and the spin–orbit shift.", "charges_and_bond_orders": "Intrinsic charges come from the DFT code's own form of intrinsic atomic orbitals, and bond orders are Wiberg–Mayer indices in similar orbitals.", "rates": "A channel with a saddle has transition-state theory's rate, with no tunnelling. One without is a rough ceiling, as no path was calculated: the equilibrium constant, times the rate at which its products would rejoin at every collision of hard spheres 5 Å across. That ceiling and kT/h cap every channel. A barrier to rejoining, a change of spin or the need to line up can make the real rate lower by powers of ten. Each is then slowed to 100 Pa of N2 by Lindemann and Hinshelwood's formula, with strong collisions and harmonic states. They're forward rates alone, and an error of 10 kJ/mol changes one 8-fold at 300 °C. The shared entropies' error can be tenfold too, and isn't in the spread."}, "check_against_measurements": "On 30 measured transition metals' bond enthalpies (nearly all to F, Cl or methyl, and none of them to Zr or Hf), ωB97M-V is off by a mean of 18 kJ/mol (4.8%), and passes the marks that were set beforehand. Those had too few cases like this molecule's fastest channel to check it. Against 5 measured rates of silanes' and aluminium alkyls' eliminations at high pressure, the rates were off by a mean factor of 18.1 in ωB97M-V, 19.8 in PBE0-D3(BJ) and 86.0 in r²SCAN-D4. As free-energy barriers, in ωB97M-V, 8 differences between them of over 0.2 eV (0.68 on average) were 29% off, and 100% had the right sign. So ωB97M-V missed our pass mark (tenfold, with differences under 50% off and 85% right in sign). No transition metal's rate was checked, nor the slowing at low pressure.", "searched": {"starts_of_the_molecule": 20, "channels_ranked_by_the_learned_potential": 3, "saddles_sought": 0, "saddles_that_it_found": 0}, "doubts": ["Some of these results are doubtful; see the notes after them."], "channels": [{"reaction": "MoOI3 → MoOI2 + I", "how": "a ligand leaves the metal", "products_less_the_molecule": {"enthalpy_at_298_K_kJ_per_mol": {"ωB97M-V": 178.2, "PBE0-D3(BJ)": 209.2, "r²SCAN-D4": 226.2, "ωB97M(2)": 216.3, "CCSD(T)": 206.2}, "agreement": "They agree on its sign, and span 48 kJ/mol, or 27% of ωB97M-V's.", "the_same_in_plane_waves": {"rev-vdW-DF2": 240.1, "r²SCAN+rVV10": 231.2, "optB88-vdW": 238.2, "RPBE": 200.9}, "spin–orbit_shift_within_those_kJ_per_mol (self-consistent two-component PBE0's)": -29.4, "PBE0-D3(BJ)_entropy_at_298_K_and_1_bar_J_per_mol_K": 130}, "ceiling_on_the_forward_rate_at_300_°C": {"log10_per_s_in_100_Pa_of_N2": {"ωB97M-V": -2.1, "PBE0-D3(BJ)": -4.4, "r²SCAN-D4": -5.7, "ωB97M(2)": -5.0, "CCSD(T)": -4.2}, "in_ωB97M-V": {"at_high_pressure": {"log10_per_s": 0.3, "Arrhenius_energy_kJ_per_mol": 178, "log10_of_the_prefactor_per_s": 16.5}, "log10_of_the_share_of_10_Pa_of_this_reactant_that_this_step_alone_would_split_at_equilibrium": -2.6}}}, {"reaction": "MoOI3 → MoI3 + O", "how": "a ligand leaves the metal", "products_less_the_molecule": {"enthalpy_at_298_K_kJ_per_mol": {"ωB97M-V": 575.8, "PBE0-D3(BJ)": 578.1, "r²SCAN-D4": 621.7, "ωB97M(2)": 629.8, "CCSD(T)": 599.3}, "agreement": "They agree on its sign, and span 54 kJ/mol, or 9% of ωB97M-V's.", "the_same_in_plane_waves": {"rev-vdW-DF2": 680.5, "r²SCAN+rVV10": 627.2, "optB88-vdW": 669.3, "RPBE": 625.3}, "spin–orbit_shift_within_those_kJ_per_mol (self-consistent two-component PBE0's)": 0.1, "PBE0-D3(BJ)_entropy_at_298_K_and_1_bar_J_per_mol_K": 132}, "ceiling_on_the_forward_rate_at_300_°C": {"log10_per_s_in_100_Pa_of_N2": {"ωB97M-V": -35.6, "PBE0-D3(BJ)": -35.8, "r²SCAN-D4": -39.8, "ωB97M(2)": -40.5, "CCSD(T)": -37.8}, "in_ωB97M-V": {"at_high_pressure": {"log10_per_s": -35.6, "Arrhenius_energy_kJ_per_mol": 574, "log10_of_the_prefactor_per_s": 16.7}, "log10_of_the_share_of_10_Pa_of_this_reactant_that_this_step_alone_would_split_at_equilibrium": -20.8}}}], "these_channels_together": {"conditions": "10 Pa of the vapour in 100 Pa of N2. In ωB97M-V at 300 °C the fastest is MoOI3 → MoOI2 + I, which has only a ceiling. It's for single molecules, with no oligomer counted.", "fastest_of_them_at_300_°C": "the same in every method", "log10_of_the_ceiling_on_the_forward_rate_per_s": {"100 °C": {"ωB97M-V": -9.7, "PBE0-D3(BJ)": -13.6, "r²SCAN-D4": -15.8, "ωB97M(2)": -14.5, "CCSD(T)": -13.2}, "200 °C": {"ωB97M-V": -5.0, "PBE0-D3(BJ)": -8.0, "r²SCAN-D4": -9.6, "ωB97M(2)": -8.7, "CCSD(T)": -7.7}, "300 °C": {"ωB97M-V": -2.1, "PBE0-D3(BJ)": -4.4, "r²SCAN-D4": -5.7, "ωB97M(2)": -5.0, "CCSD(T)": -4.2}, "400 °C": {"ωB97M-V": -0.1, "PBE0-D3(BJ)": -2.1, "r²SCAN-D4": -3.1, "ωB97M(2)": -2.5, "CCSD(T)": -1.9}}, "spread_across_methods_in_powers_of_ten": {"100 °C": 6.1, "200 °C": 4.6, "300 °C": 3.6, "400 °C": 3.0}, "°C_at_which_the_ceiling_on_the_forward_rate_reaches_0.01_per_s": {"ωB97M-V": 305, "PBE0-D3(BJ)": 405, "r²SCAN-D4": 455, "ωB97M(2)": 425, "CCSD(T)": 395}, "°C_at_which_MoOI3 → MoOI2 + I_alone_would_split_1%_of_10_Pa_of_its_reactant_at_equilibrium": {"ωB97M-V": 350, "PBE0-D3(BJ)": 455, "r²SCAN-D4": 515, "ωB97M(2)": 480, "CCSD(T)": 445}}, "species": [{"species": "MoOI3", "spin_in_ωB97M-V": "doublet", "spins_relaxed_in_DFT": ["doublet"], "in_PBE0-D3(BJ)": {"ligands": [{"ligand": "I", "count": 3, "distances_Å": {"Mo–I": [2.593]}, "summed_bond_order": 0.99, "intrinsic_charge_e": -0.23}, {"ligand": "O", "count": 1, "distances_Å": {"Mo–O": [1.641]}, "summed_bond_order": 2.02, "intrinsic_charge_e": -0.39}], "centre's_charge_e": {"intrinsic": 1.03, "Bader": 1.73}, "dipole_moment_D": 0.97, "highest_filled_level_eV": -6.76, "orbital_gap_eV": 2.51, "zero_point_energy_kJ_per_mol": 13.7, "entropy_at_298_K_J_per_mol_K": 422, "atoms_Å": "Mo 0.000 0.000 0.000; I 0.936 -2.214 -0.972; I -2.473 0.533 -0.570; I -0.066 -0.457 2.555; O 1.014 1.280 -0.155"}}, {"species": "MoOI2", "spin_in_ωB97M-V": "triplet", "spins_relaxed_in_DFT": ["singlet", "triplet"], "other_low_spins'_electronic_energies_over_it_kJ_per_mol": {"broken-symmetry singlet": {"ωB97M-V": 27.2, "PBE0-D3(BJ)": 26.9, "r²SCAN-D4": 16.5, "ωB97M(2)": 28.3}}, "in_PBE0-D3(BJ)": {"ligands": [{"ligand": "I", "count": 2, "distances_Å": {"Mo–I": [2.612]}, "summed_bond_order": 0.92, "intrinsic_charge_e": -0.33}, {"ligand": "O", "count": 1, "distances_Å": {"Mo–O": [1.639]}, "summed_bond_order": 2.08, "intrinsic_charge_e": -0.4}], "centre's_charge_e": {"intrinsic": 1.07, "Bader": 1.63}, "atoms_Å": "Mo 0.000 0.000 0.000; I 1.978 0.888 -1.457; I 0.034 -2.425 0.972; O -1.280 0.977 0.307"}}, {"species": "I", "spin_in_ωB97M-V": "doublet"}, {"species": "MoI3", "spin_in_ωB97M-V": "quartet", "spins_relaxed_in_DFT": ["doublet", "quartet"], "other_low_spins'_electronic_energies_over_it_kJ_per_mol": {"broken-symmetry doublet": {"ωB97M-V": 65.8, "PBE0-D3(BJ)": 65.4, "r²SCAN-D4": 53.1, "ωB97M(2)": 66.7}}, "in_PBE0-D3(BJ)": {"ligands": [{"ligand": "I", "count": 3, "distances_Å": {"Mo–I": [2.579]}, "summed_bond_order": 1.04, "intrinsic_charge_e": -0.23}], "centre's_charge_e": {"intrinsic": 0.7, "Bader": 1.13}, "atoms_Å": "Mo 0.000 0.000 0.000; I 0.542 1.196 2.220; I -2.348 0.221 -1.044; I 1.805 -1.418 -1.177"}}, {"species": "O", "spin_in_ωB97M-V": "triplet", "other_low_spins'_electronic_energies_over_it_kJ_per_mol": {"broken-symmetry singlet": {"ωB97M-V": 85.8, "PBE0-D3(BJ)": 72.3, "r²SCAN-D4": 61.5, "ωB97M(2)": 87.5}}}], "relaxed_again_in_plane_waves": {"method": "From the same search, relaxed in rev-vdW-DF2 with the spin held, and with vibrations by finite differences. Its entropy is harmonic, at 1 bar, with softer modes raised to 50 cm⁻¹.", "species": [{"species": "MoOI3", "in_rev-vdW-DF2": {"spin": "doublet", "entropy_at_298_K_J_per_mol_K": 435, "wavenumbers_cm⁻¹_(imaginary_as_negative)": "19 50 74 127 175 196 258 266 992"}}]}, "notes_on_the_results": {"doubts": ["ωB97M-V's energy of MoOI3 → MoOI2 + I is 28 kJ/mol below CCSD(T)'s 237 (both electronic), so the main value is unsure."]}, "run_times": ["search over shapes, conformers and spins, with the learned potential OrbMol-v2, 3 runs (4 to 5 atoms): 17 to 24 s each on 4 vCPUs (Intel Xeon).", "rev-vdW-DF2 relaxations and vibrations in plane waves, in the DFT code (5 atoms): 1,473 s on 8 vCPUs (AMD EPYC).", "single points in four functionals in plane waves, in the DFT code, 6 runs (1 to 5 atoms): 57 to 354 s each on 8 vCPUs (AMD EPYC).", "PBE0-D3(BJ) relaxations and vibrations, in the DFT code (5 atoms): 2,103 s on 8 vCPUs (AMD EPYC).", "single points in four functionals, with PBE0's charges and bond orders, in the DFT code (5 atoms): 160 s on 8 vCPUs (AMD EPYC).", "survey of the ways to fall apart, with the learned potential OrbMol-v2 (5 atoms): 32 s on 4 vCPUs (AMD EPYC).", "PBE0 single points without and with spin–orbit coupling, in the DFT code, 5 runs (1 to 5 atoms): 5 to 121 s each on 4 vCPUs (AMD EPYC).", "CCSD(T) in a triple-zeta basis, and MP2 in a quadruple-zeta one, in the DFT code, 3 runs (4 to 5 atoms): 145 to 1,545 s each on 16 vCPUs (AMD EPYC).", "PBE0-D3(BJ) relaxations and vibrations, in the DFT code, 4 runs (1 to 4 atoms): 7 to 10,220 s each on 4 vCPUs (AMD EPYC).", "single points in four functionals, with PBE0's charges and bond orders, in the DFT code, 7 runs (1 to 4 atoms): 4 to 668 s each on 4 vCPUs (AMD EPYC).", "CCSD(T) in a triple-zeta basis, and MP2 in a quadruple-zeta one, in the DFT code, 2 runs (1 atoms): 3 to 5 s each on 4 vCPUs (AMD EPYC)."]}